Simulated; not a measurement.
{"formula": "ZrFePt6", "space_group": "P4/mmm", "property": "relaxed structure and formation energy", "method": {"name": "r²SCAN", "program": "our DFT code", "known_error": "On magnetic metals in our tests, it missed measured formation enthalpies by 0.08 eV per atom and volumes by 2% on average. Its competing phases and elements may have used any of our builds. Put on one zero, their energies agreed within 0.13 meV per atom in nine of ten, but about one magnetic run in fifty ended in another state."}, "notes": ["A learned potential took the relaxation's first steps, and DFT finished it. No distortion of lower symmetry was looked for, except any that an order of spins or orbitals brings, so the crystal may be unstable against one.", "The values with spin–orbit coupling rest on a further run, with no atom moved and the spins started along c. All the others leave it out. In our tests on six compounds, our DFT code and VASP differed by 0.01 eV per atom on average in the coupling's effect on the formation energy.", "The hull is built from a list of measured and predicted phases of these elements, in the same method. Most of those were relaxed by a learned potential and then loosely by DFT, which in a few left the potential's cell as it was.", "In our tests the cohesive energies of 22 transition metals missed by 0.4 eV per atom on average, and a compound carries its elements' errors in proportion.", "The states at the Fermi level are averaged over about 0.1 eV.", "A label such as Pt1 counts that element's sites, in the structure's order.", "The formation energy is relative to ω-Zr (lower in r²SCAN than its usual form), ferromagnetic bcc Fe and fcc Pt.", "Our list of phases has no other structure of this formula, so none was compared.", "r²SCAN puts the magnetic metals Cr, Fe and Co too low in energy beside many of their compounds, so one that has been made can seem unstable, most of all where that element is among its competing phases. In our tests, the formation energies of CoSb, Co₂P, Zr₂Co, HfCo₂, FeGe, FeSi and Cr₃Si lay about 0.1 to 0.2 eV per atom above measured ones, but those of Pt's alloys with Cr or Fe (CrPt₃, FePt, FePt₃ and Fe₃Pt) lay about as far below.", "r²SCAN can give a metal moments that are too large, or that the real one lacks, and can choose the wrong order."], "structure": {"cell": {"a": 3.962, "c": 7.887}, "sites": [["Zr", "1a", 0, 0, 0], ["Fe", "1b", 0, 0, 0.5], ["Pt", "1c", 0.5, 0.5, 0], ["Pt", "1d", 0.5, 0.5, 0.5], ["Pt", "4i", 0, 0.5, 0.2568]], "relaxed_in": "r²SCAN", "before_relaxation": {"source": "a calculated one from the Alexandria database", "space_group": "P4/mmm", "cell": {"a": 3.998, "c": 7.938}, "sites": [["Zr", "1a", 0, 0, 0], ["Fe", "1b", 0, 0, 0.5], ["Pt", "1c", 0.5, 0.5, 0], ["Pt", "1d", 0.5, 0.5, 0.5], ["Pt", "4i", 0, 0.5, 0.2579]]}}, "values": {"formation_energy_eV_per_atom": -0.706, "energy_above_hull_meV_per_atom": 2, "cohesive_energy_eV_per_atom": 6.26, "band_gap_eV": 0.0, "states_at_fermi_level_per_eV_per_atom": 0.49, "unenhanced_sommerfeld_coefficient_mJ_per_K2_per_mol_of_atoms": 1.15, "density_g_per_cm3": 17.67, "volume_Å3_per_atom": 15.48, "magnetic_order": "antiferromagnetic", "kind_of_order_is_decided_in_this_method": true, "net_moment_μB_per_formula_unit": 0.0, "formation_energy_with_spin_orbit_eV_per_atom": -0.68, "band_gap_with_spin_orbit_eV": 0.0, "states_at_fermi_level_with_spin_orbit_per_eV_per_atom": 0.51, "dimensions_of_bonding": 3, "is_polar": false, "nearest_neighbours_Å": {"Fe–Pt": 2.76, "Pt–Pt": 2.76, "Zr–Pt": 2.8}, "neighbours": {"Zr": "12 Pt (4 at 2.80 and 8 at 2.83 Å) [cuboctahedron]", "Fe": "12 Pt (8 at 2.76 and 4 at 2.80 Å) [cuboctahedron]", "Pt1": "4 Zr at 2.80 Å and 8 Pt at 2.83 Å [cuboctahedron]", "Pt2": "8 Pt at 2.76 Å and 4 Fe at 2.80 Å [cuboctahedron]", "Pt3": "2 Fe at 2.76 Å, 8 Pt (2 at 2.76, 4 at 2.80 and 2 at 2.83 Å) and 2 Zr at 2.83 Å [cuboctahedron]"}, "shortest_distances_of_other_pairs_Å": {"Zr–Fe": 3.94, "Zr–Zr": 3.96, "Fe–Fe": 3.96}, "lowest_mixture_of_other_formulas": [{"formula": "FePt3", "space_group": "Pm-3m", "share_of_atoms": 0.5, "formation_energy_eV_per_atom": -0.297, "structure_is_from": "the Materials Project"}, {"formula": "ZrPt3", "space_group": "P6_3/mmc", "share_of_atoms": 0.5, "formation_energy_eV_per_atom": -1.119, "structure_is_from": "the Materials Project"}], "energy_above_that_mixture_meV_per_atom": 2}, "run_times": {"relaxation_and_ground_state": ["The learned potential PET-OMat, first guess at the structure, which DFT may not use (8 atoms): 7 s on 4 vCPUs (AMD EPYC).", "Our DFT code, r²SCAN single point, 10 runs: from 8 s (8 atoms, 64 k-points, spin-polarised) to 35 s (8 atoms, 810 k-points, spin-polarised) on 4 vCPUs (AMD EPYC), summing to 3.3 min.", "Our DFT code, r²SCAN single point, 6 runs (16 atoms, spin-polarised): from 11 s (200 k-points, light settings) to 31 s (400 k-points) on 16 vCPUs (AMD EPYC), summing to 96 s.", "Our DFT code, r²SCAN relaxation, 3 runs (spin-polarised): from 11 s (8 atoms, 294 k-points, 4 steps) to 26 s (16 atoms, 160 k-points, 5 steps) on 16 vCPUs (AMD EPYC), summing to 54 s.", "Our DFT code, r²SCAN single point with band energies (16 atoms, 400 k-points, bands at 170 k-points, spin-polarised): 61 s on 16 vCPUs (AMD EPYC).", "Our DFT code, r²SCAN single point with density of states (16 atoms, 72 k-points, 576-point k-mesh for the density of states, spin-polarised): 24 s on 16 vCPUs (AMD EPYC).", "Our DFT code, r²SCAN+SOC single point with density of states (16 atoms, 72 k-points, 576-point k-mesh for the density of states): 91 s on 16 vCPUs (AMD EPYC).", "Together these used 1.7 vCPU-hours."]}}